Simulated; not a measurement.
{"formula": "Cd2B2O5", "space_group": "P-1", "property": "point defect", "of": {"defect": "Li on Cd's site", "site": ["Cd", "2i", 0.2257, 0.3473, 0.0924]}, "method": {"name": "DD-RSH-CAM supercell at one k-point, with the atoms held where r²SCAN left them after a search in PBEsol, and corrected for its size", "program": "VASP 6.6.1, with our DFT code for the band gap and the permittivities, and pydefect 0.10.1 for the correction", "known_error": "Four deep acceptors' levels were 0.4 to 1.2 eV deeper than measured."}, "notes": ["Charges from +1 to −1 were calculated, in a supercell of 90 atoms whose images lie 9.5 Å apart. There, at one mean-value k-point, away from Γ, VASP relaxed nine defect structures with PBEsol, and then, with r²SCAN, the best at each charge that the defect held. A relaxation stops, often at its first step in the second functional, once it is predicted to gain under 4 meV more in the first or 8 meV in the second, and that gain is counted. One that runs out of steps may have up to 50 meV left. The size correction (after Kumagai and Oba) uses a static permittivity of 7.3 to 11.0 by axis. Of two sites it is on the one that is lowest at a charge of −1, by 0.00 eV in PBEsol. Its other charges were started only there, and on another site its levels may differ.", "Only the nearest neighbours are listed, so longer bonds may be left out.", "In our tests on nine oxides of Zn, Cd or main-group metals, DD-RSH-CAM's gap was always wider than the measured one, by 0.7 eV on average. So this gap may be too wide, and levels may lie nearer one edge or both than is given.", "The remaining notes are on the crystal's structure and ground state.", "The gap in r²SCAN is typically 20 to 30% too narrow, by our tests."], "caution": "Some of these results are doubtful; see the notes after them.", "structure": {"cell": {"a": 3.45, "b": 6.372, "c": 9.965, "alpha": 105.72, "beta": 90.78, "gamma": 91.82}, "sites": [["Cd", "2i", 0.2257, 0.3473, 0.0924], ["Cd", "2i", 0.2495, 0.7764, 0.6255], ["B", "2i", 0.3227, 0.8745, 0.1813], ["B", "2i", 0.3284, 0.3274, 0.656], ["O", "2i", 0.2007, 0.0802, 0.1981], ["O", "2i", 0.2569, 0.2922, 0.5177], ["O", "2i", 0.2713, 0.705, 0.0645], ["O", "2i", 0.2737, 0.524, 0.7495], ["O", "2i", 0.4767, 0.1527, 0.6999]], "relaxed_in": "r²SCAN", "starting_structure": "a measured one from the Crystallography Open Database"}, "values": {"host_band_gap_eV": 6.27, "stable_charges": [0, -1], "further_charges_may_be_stable": true, "transition_levels": [{"charges": "0/-1", "above_valence_band_eV": 2.35, "below_conduction_band_eV": 3.91}]}, "ground_state": {"method": "r²SCAN", "program": "our DFT code", "energy_above_hull_meV_per_atom": 0, "magnetic_order": "none"}, "notes_on_the_results": {"notes": ["VASP then ran DD-RSH-CAM on three of the defect's structures and on the perfect cell, with the atoms held. Those are the states that were stable in r²SCAN or might become so, and the hybrid hasn't tested any other charge. The valence-band top is the perfect cell's highest level, moved by r²SCAN's step from its k-point to the true top, and the gap of 6.3 eV is DD-RSH-CAM's by our DFT code. DD-RSH-CAM's share of exact exchange falls from 100% at short range to 31% at long range, which is the inverse of the crystal's electronic permittivity, and is half way between at 0.3 Å.", "As the Fermi level rises through the gap, the defect's charge goes from 0 to −1. (0/−1) lies 2.35 eV above the valence-band top and 3.91 eV below the conduction-band bottom. No positive state was found to be stable in the gap (but no starting structure put a second hole into the first one's distortion).", "Counting from the valence-band top, the study from r²SCAN's energies, in HSE06's gap of 4.4 eV, has (0/−1) at 1.41 eV. That puts (0/−1) 2.94 eV below HSE06's conduction-band bottom. That study's energy at a charge of 0 isn't plain r²SCAN's, whose self-interaction tends to spread a carrier. The trapped hole's energy is taken from its orbital, as calculated in the same structure without that carrier.", "At a charge of −1, it has 6 O at 2.15 to 2.37 Å, where Cd had 6 O at 2.23 to 2.37 Å. At a charge of 0, with one unpaired electron and 82% of the atoms' spin on one O, it has 6 O at 2.10 to 2.39 Å, where Cd had 6 O at 2.23 to 2.37 Å, and lies 0.3 Å off the site.", "At a charge of 0, DD-RSH-CAM leaves a force of 1.8 eV/Å, net of any in the perfect cell, on an atom, so that state might gain up to some tenths of an eV by relaxing. With self-interaction taken out, the study in r²SCAN traps a hole 1.41 eV from the valence-band top, at a charge of 0. Methods can differ by half an eV or more on such a carrier, even on one structure."]}, "run_times": {"this_property": ["Our DFT code, r²SCAN DFPT permittivity and Born charges with their ground state (18 atoms, 48 k-points, further k-points of its own for the field's response): 27 s on 16 vCPUs (AMD EPYC).", "Our DFT code, RPA@r²SCAN dielectric matrix at one q-point with its ground state (18 atoms, 4 k-points, 879 empty bands, 150 eV screening cutoff): 11 s on 16 vCPUs (AMD EPYC).", "Our DFT code, DD-RSH-CAM single point (18 atoms, 30 k-points): 2.3 min on 16 vCPUs (Intel Xeon).", "Our DFT code, DD-RSH-CAM's screened stand-in single point with band energies (18 atoms, 30 k-points, bands at 1 k-point): 57 s on 16 vCPUs (Intel Xeon).", "Our DFT code, r²SCAN single point (18 atoms, 48 k-points): 14 s on 4 vCPUs (Intel Xeon 6975P-C).", "Our DFT code, HSE06 single point with band energies (18 atoms, 30 k-points, bands at 1 k-point): 91 s on 16 vCPUs (Intel Xeon).", "Our DFT code, r²SCAN single point with band energies (18 atoms, 96 k-points, bands at 4 k-points): 32 s on 4 vCPUs (Intel Xeon 6975P-C).", "Our DFT code, r²SCAN DFPT Γ-point phonons, permittivity and Born charges with their ground state (18 atoms, 48 k-points, further k-points of its own for the field's response): 6 s on one H100 GPU.", "pydefect, finite-size charge corrections, 18 runs: 1 to 6 s each on 4 vCPUs (AMD EPYC), summing to 52 s.", "Its runs, timed or not, include those on the perfect crystal, and the semilocal search for the defect's structures."]}}